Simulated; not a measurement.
{"formula": "La2CuAu2", "space_group": "C2/m", "property": "Mössbauer parameters", "of": {"nucleus": "197Au"}, "method": {"name": "r²SCAN", "program": "dft", "known_error": "Those of linear gold(I) were 11 to 38% too small, and those of square-planar gold(III) up to 1.9 mm/s off, most of all where the measured one is near zero."}, "notes": ["Spin–orbit coupling is left out, which can move the gradients at and beside Au. In our tests it moved some heavy elements' by next to nothing, and Bi's in Bi₂Se₃ by over half.", "The line was fitted to shifts from −1.47 to +2.45 mm/s, so one outside that range may be further off."], "values": {"sites": {"Au1": {"isomer_shift_mm_per_s": null, "quadrupole_splitting_mm_per_s": 3.01, "Vzz_1e21_V_per_m2": 27.6, "asymmetry": 0.4, "Vzz_axis": "at 85° to its shortest bond (to Cu)"}, "Au2": {"isomer_shift_mm_per_s": null, "quadrupole_splitting_mm_per_s": -2.17, "Vzz_1e21_V_per_m2": -20.3, "asymmetry": 0.26, "Vzz_axis": "at 19° to its shortest bond (to Cu)"}}}, "structure": {"cell": {"a": 11.109, "b": 4.291, "c": 11.619, "beta": 116.84}, "sites": [["La", "4i", 0.0385, 0, 0.3542], ["La", "4i", 0.1884, 0, 0.1117], ["Cu", "4i", 0.2781, 0, 0.6783], ["Au", "4i", 0.3574, 0, 0.4194], ["Au", "4i", 0.4749, 0, 0.1194]], "relaxed_in": "r²SCAN", "starting_structure": "a calculated one from the Alexandria database"}, "ground_state": {"method": "r²SCAN", "program": "dft", "energy_above_hull_meV_per_atom": 29, "magnetic_order": "none"}, "notes_on_the_results": {"notes": ["The parameters are for atoms at rest. Velocities are for the γ ray of 77.3 keV. The splitting has the sign of eQVzz, for the ground level's tabulated quadrupole moment Q of +547 mb (Stone, IAEA, INDC(NDS)-0833, 2021). A site's number counts its element's sites in the structure's order.", "At Au1 the isomer shift comes out as +6.30 mm/s.", "At Au2 the isomer shift comes out as +6.61 mm/s.", "By Löwdin's projections in the DFT code, Au1's d orbitals hold 9.62 electrons, and dxy + dx²−y² − (dxz + dyz)/2 − dz² is 0.00, with z along the axis of Vzz; Au2's d orbitals hold 9.59 electrons, and dxy + dx²−y² − (dxz + dyz)/2 − dz² is 0.00, with z along the axis of Vzz. These counts move charge from anions to cations, so they compare only between sites with like neighbours, and to about 0.03 electron. A positive imbalance makes Vzz more positive, but uneven p orbitals, which aren't counted, often outweigh it.", "The isomer shift is against a source in Pt, from the density at the nucleus by a straight line that is fitted to the measured shifts of 12 sites. It misses those by nearly a fifth of their range, so the shift isn't given as a value."]}, "run_times": {"this_property": ["r²SCAN single point with electric field gradients (10 atoms, 1,800 k-points): 68 s on 16 vCPUs (Intel Xeon).", "r²SCAN single point with electric field gradients on a coarser k-mesh as a check (10 atoms, 960 k-points): 80 s on 16 vCPUs (Intel Xeon).", "r²SCAN single point (10 atoms, 450 k-points): 29 s on 16 vCPUs (AMD EPYC).", "Together these used 47 vCPU-minutes."]}}